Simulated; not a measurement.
{"step": "Ti(NH2)I* → TiI* + NH2*", "face": "TiN(100)", "about": "Part of a network of reactions for the thermal atomic layer deposition of TiN on itself. The slab was cut from the crystal at rev-vdW-DF2's lattice (a = 4.230 Å), and is 6.4 Å thick, with its lowest 50% of atoms held and N and Ti outermost. In rev-vdW-DF2 it had the lowest surface energy of 6 endings with the film's own formula, of 6 low-index faces that aren't polar, each in its smallest cell. In rev-vdW-DF2's tests of this slab with Cl, CO and an adatom, a finer k-mesh than the energies' moved an energy of adsorption by up to 0.03 eV (1.4%), a wider cell (where the site was the same) by 0.010 eV (0.5%), and more held layers by 0.12 eV (6.2%), where the percentages are of those energies' mean size. Its low work function can bring the program's warning of density in the vacuum, but 7.5 Å more vacuum moved the energies of NH₃, NH₂ and Br by under 0.001 eV (0.1% of their binding). Vibrations are taken on a rigid slab, so by the reduced mass the stretch of a bond to one of its N, other than H's, can be a quarter or more too low.", "method": "Plane-wave PAW DFT in our DFT code. rev-vdW-DF2 made the structures and vibrations, from starts that learned potentials proposed, and r²SCAN+rVV10, optB88-vdW and RPBE are single points on those structures. optB88-vdW is close kin to rev-vdW-DF2, so their agreement shows little, and RPBE has no dispersion, so it binds large fragments too weakly. A star marks what is adsorbed. Each fragment is alone in its cell on a clean face, where a film that grows is crowded and rough. Energies are electronic, with no zero-point energy unless they say so. The slab is Ti48N48, with its lowest 48 atoms held, in a cell of 1.07 nm² by 22.5 Å, with a dipole correction. Its k-mesh is 2×2 shifted for structures and 3×3 for energies, which are extrapolated from a Gaussian smearing of 0.2 eV. Each energy had a search for lower electronic states. rev-vdW-DF2's also tested for a magnet, and the other methods have spin only where it found one. Wavenumbers are with the slab held still, so by the reduced mass the stretch of a bond to one of its atoms is too low, by up to about half where that atom is much the lighter. Reactants and products are each at their lowest found, and apart, from runs that aren't among those timed here. Atoms count as bonded within 1.22 times the sum of their covalent radii plus 0.1 Å, and hollows of different stacking aren't told apart.", "search": "The learned potential PET-MAD began 18 scans and 40 guesses with the bonds half made, and refined the lowest, which it also tried at 24 other places. Another learned potential climbed from 32 copies of the lowest tops. DFT tried 3 of the lowest paths, and a lower one may exist. Moves between sites and conformers are taken to be faster than the step. One calculator jumped between all these structures, which is the likely cause of any warning on its trajectory's energy.", "known_errors": ["Against 15 barriers of small molecules on Ru, Rh, Ir and NiAl, derived from measurements (three are those of functionals that match molecular beams, one of them RPBE), the mean absolute error was 0.41 eV (46% of the mean size) in rev-vdW-DF2, 0.50 (55%) in r²SCAN+rVV10, 0.35 (39%) in optB88-vdW and 0.16 (18%) in RPBE. On average rev-vdW-DF2 put the 7 from the gas 0.56 eV (77%) too low, the 5 splittings on the surface 0.29 eV (31%) too low and the 3 recombinations 0.28 eV (22%) too high. In rev-vdW-DF2, 29 differences between them of over 0.2 eV (0.87 on average) were 58% off, and 86% had the right sign. So rev-vdW-DF2 missed our pass mark (0.2 eV and 25%, with differences under 50% off and 85% right in sign). RPBE met it. Trends between faces are barely tested. No measured case had a halogen, a precursor or a large ligand, or was on Mo or a silicide.", "In all 26 whole reactions that were checked against tabulated enthalpies (of metal halides, carbonyls and RuO₄), all four methods put the way from the gaseous precursor to the film too far uphill, by a mean 1.6 to 1.9 eV a molecule (47% to 57% of the mean size). Their spread doesn't show this error, and how it's shared among the steps is unknown.", "A random 162 steps were searched again on PET-MAD alone, about three times as hard and from another seed. In rev-vdW-DF2 its top was over 0.1 eV lower (about 14% of a typical barrier) in 24, and that much higher in 11. Only 10 of the lower ones were converged saddles that lead to the products, and those were at most 0.5 eV lower.", "As a test of the program alone, VASP made r²SCAN+rVV10 single points on the same structures for 1099 steps of smaller fragments without spin. Its barriers differed from our DFT code's by a mean 0.004 eV (0.6% of their mean size), and by at most 0.03."], "outcome": "The top is a saddle that was converged on DFT's forces, with a negative curvature along its mode. DFT relaxations from its two sides gave the structures before and after it. Those could stop at 0.05 eV/Å, so either may be a shelf and no true minimum.", "top_above_the_reactants_eV": {"rev-vdW-DF2": 1.98, "r²SCAN+rVV10": 1.86, "optB88-vdW": 1.95, "RPBE": 1.9, "range": "0.12 eV, 6% of their mean size (0.12 eV without RPBE)"}, "reaction_energy_eV": {"rev-vdW-DF2": 1.9, "r²SCAN+rVV10": 1.79, "optB88-vdW": 1.84, "RPBE": 1.68, "range": "0.22 eV, 12% of their mean size (0.11 eV without RPBE)", "signs": "agree"}, "rates": {"about": "By transition-state theory, at kT/h over the highest in free energy of the top and the two sides, with no tunnelling, diffusion or count of equivalent paths. Where two fragments meet, a constant is per site, and is to be multiplied by both coverages. The adsorbate's atoms vibrate harmonically on a rigid slab, with imaginary modes and those under 50 cm⁻¹ raised to that, which understates the entropy of what is loosely bound.", "°C": [200, 300, 400], "forward": {"rev-vdW-DF2_zero_point_change_to_the_top_eV": -0.01, "rev-vdW-DF2_prefactor_over_the_top_at_300_°C_per_s": "5.0e+12", "log10_rate_constant_per_s": {"rev-vdW-DF2": [-8.3, -4.6, -2.0], "r²SCAN+rVV10": [-7.0, -3.6, -1.1], "optB88-vdW": [-8.0, -4.4, -1.8], "RPBE": [-7.5, -3.9, -1.5], "range": [1.3, 1.0, 0.9], "range_without_RPBE": [1.3, 1.0, 0.9]}}, "backward": {"rev-vdW-DF2_zero_point_change_to_the_top_eV": 0.03, "rev-vdW-DF2_prefactor_over_the_top_at_300_°C_per_s": "8.4e+11", "log10_rate_constant_per_s": {"rev-vdW-DF2": [10.8, 11.0, 11.1], "r²SCAN+rVV10": [10.9, 11.1, 11.2], "optB88-vdW": [10.5, 10.7, 10.9], "RPBE": [9.3, 9.7, 10.0], "range": [1.6, 1.4, 1.2], "range_without_RPBE": [0.4, 0.4, 0.3]}}}, "in_rev-vdW-DF2": {"apart": {"Ti(NH2)I*": "Ti to 1 N and 4 Ti; I to 1 Ti; N to 1 Ti", "TiI*": "Ti to 1 N and 4 Ti; I to 1 Ti", "NH2*": "N to 1 Ti"}, "along_the_path": {"before": {"eV_against_the_top_on_the_structures_mesh": -1.51, "parting_Ti1–N3_Å": 2.02, "bonded": "Ti to 1 N and 4 Ti; I to 1 Ti; N to 1 Ti"}, "top": {"eV_against_the_top_on_the_structures_mesh": 0.0, "parting_Ti1–N3_Å": 3.24, "bonded": "Ti to 1 N and 4 Ti; I to 1 Ti; N to 2 Ti"}, "after": {"eV_against_the_top_on_the_structures_mesh": -0.01, "parting_Ti1–N3_Å": 3.5, "bonded": "Ti to 1 N and 4 Ti; I to 1 Ti; N to 2 Ti"}}, "at_the_top": {"bonds_to_the_slab_Å": {"Ti1–N(s)": [1.88], "Ti1–Ti(s)": [2.83, 2.94, 2.97, 3.03], "I2–Ti(s)": [3.13], "N3–Ti(s)": [2.28, 2.28]}, "own_bonds_Å": {"Ti1–I2": 2.7, "N3–H4": 1.03, "N3–H5": 1.03}, "bader_charge_e": -0.31, "bader_charges_e": {"Ti1": 0.92, "I2": -0.64, "N3": -1.21, "H4": 0.3, "H5": 0.31}, "work_function_eV": {"clean": 3.17, "with_it": 3.64}, "d_band_centre_of_the_bonded_atoms_when_clean_eV": 0.79, "moment_of_the_cell_μB": 1.77, "largest_move_of_a_slab_atom_Å": 0.21, "wavenumbers_cm-1": "68i 27 44 60 127 200 232 301 361 569 650 735 1472 3310 3412", "structure_Å": "Ti1 0.00 0.00 1.88; I2 0.38 -2.39 3.08; N3 2.78 1.66 1.81; H4 2.13 2.20 2.39; H5 3.47 1.22 2.44; Ti(s) -2.25 -0.47 -0.09; Ti(s) -0.56 2.13 -0.11; Ti(s) 2.08 0.45 0.01; Ti(s) 0.33 -2.19 -0.04; N(s) -0.09 -0.02 0.01; Ti(s) 3.59 2.82 0.02"}}, "run_times": ["a search for a fragment's poses with the learned potential PET-MAD (101 atoms): 578 s on 16 vCPUs (Intel Xeon).", "a search for a step's saddles with the learned potential PET-MAD (101 atoms): 1,102 s on 16 vCPUs (AMD EPYC).", "rev-vdW-DF2 search for a saddle and its ends in our DFT code, with the learned potential PET-MAD choosing the steps (101 atoms): 4,211 s on 16 vCPUs (Intel Xeon).", "rev-vdW-DF2 relaxation of a slab in our DFT code (96 atoms): 72 s on 16 vCPUs (Intel Xeon).", "rev-vdW-DF2 single point on a slab in our DFT code, with a search for lower electronic states, 2 runs (96 atoms): 50 to 317 s each on 16 vCPUs (AMD EPYC, Intel Xeon).", "r²SCAN+rVV10 single point on a slab in our DFT code, with a search for lower electronic states (96 atoms): 131 s on 16 vCPUs (AMD EPYC).", "optB88-vdW single point on a slab in our DFT code, with a search for lower electronic states (96 atoms): 105 s on 16 vCPUs (Intel Xeon).", "RPBE single point on a slab in our DFT code, with a search for lower electronic states (96 atoms): 47 s on 16 vCPUs (Intel Xeon).", "searches for saddles and their ends with a learned potential, and not DFT (101 atoms): 24 s on one shared H100.", "rev-vdW-DF2 single point on a slab in our DFT code, with a search for lower electronic states (101 atoms): 205 s on 32 vCPUs (AMD EPYC).", "r²SCAN+rVV10 single point on a slab in our DFT code, with a search for lower electronic states (101 atoms): 250 s on 32 vCPUs (AMD EPYC).", "optB88-vdW single point on a slab in our DFT code, with a search for lower electronic states (101 atoms): 162 s on 32 vCPUs (AMD EPYC).", "RPBE single point on a slab in our DFT code, with a search for lower electronic states (101 atoms): 137 s on 32 vCPUs (AMD EPYC).", "rev-vdW-DF2 force constants of an adsorbate by finite differences in our DFT code (101 atoms): 720 s on 16 vCPUs (AMD EPYC)."]}